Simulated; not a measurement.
{"formula": "KSb4F13", "space_group": "I-4", "property": "surface energy and band edges", "of": {"face": "(1 0 1)", "terminations": ["F, with F at 0.74 Å and Sb at 0.84 Å beneath it as cut", "KF, with 2 F at 0.99 Å beneath it as cut"]}, "method": {"name": "r²SCAN on a slab", "program": "dft"}, "notes": ["The cut parts a slightly buckled plane of atoms, and a face that ends in the whole plane can have very different values.", "The cut breaks 7.3 K–F (2.67 to 2.94 Å) and 1.8 Sb–F (2.50 Å) bonds per nm², besides 3.6 Sb–F (2.73 Å) contacts, for the two new faces together.", "The slab's two sides differ, so its energy and stress are their means, and any pair of numbers is in the order of the terminations.", "The slab is bare and stoichiometric. A learned potential (PET-OMat) chose its cut.", "The values leave out spin–orbit coupling.", "The remaining notes are on the crystal's structure and ground state.", "The gap of a halide in r²SCAN is typically 25 to 35% too narrow, by our tests."], "caution": "Some of these results are doubtful; see the notes after them.", "structure": {"cell": {"a": 9.551, "c": 6.371}, "sites": [["K", "2a", 0, 0, 0], ["Sb", "8g", 0.0241, 0.2979, 0.497], ["F", "2c", 0, 0.5, 0.25], ["F", "8g", 0.0709, 0.8501, 0.6633], ["F", "8g", 0.0846, 0.3675, 0.9032], ["F", "8g", 0.0959, 0.7701, 0.2713]], "relaxed_in": "r²SCAN", "starting_structure": "a calculated one from the Materials Project", "slab": {"atoms": 54, "thickness_A": 15.9, "surface_cell": {"a": 7.47, "b": 7.47, "gamma": 79.5}}}, "values": {"mean_surface_energy_J_per_m2": null, "ionisation_energy_eV": null, "electron_affinity_eV": null}, "ground_state": {"method": "r²SCAN", "program": "dft", "energy_above_hull_meV_per_atom": 0, "magnetic_order": "none"}, "notes_on_the_results": {"notes": ["As cut, the slab has an electric field inside, from a polar cut or from charge that passes between its sides, and it wasn't relaxed. Another termination of this face needn't have one. Such a field tilts a slab's levels, and makes its energy depend on its thickness. So its figures are unreliable, and none is given as a value."], "on_the_method": {"known_error": "None applies, since it gives no value."}}, "run_times": {"this_property": ["The learned potential PET-OMat, first guess at the structure, which DFT may not use (18 atoms): 9 s on 4 vCPUs (Intel Xeon).", "The learned potential PET-OMat, screening and relaxations of candidate slabs, 4 runs (at most 128 atoms): from 2.9 min (1 face) to 10 min (14 faces) on 16 vCPUs, summing to 21 min.", "r²SCAN single point, 21 runs: from 10 s (36 atoms, 24 k-points) to 22 min (180 atoms, 20 k-points, cell with vacuum) on 16 vCPUs, summing to 41 min.", "r²SCAN single point, 4 runs: from 28 s (18 atoms, 42 k-points) to 78 s (72 atoms, 2 k-points, cell with vacuum) on 4 vCPUs (Intel Xeon), summing to 3.1 min.", "r²SCAN relaxation in a fixed cell, 8 runs (6 k-points, cell with vacuum): from 30 s (54 atoms, 8 steps) to 3.8 min (108 atoms, 7 steps) on 16 vCPUs, summing to 11 min.", "r²SCAN single point with band energies, 4 runs (cell with vacuum): from 2.1 min (90 atoms, 12 k-points, bands at 14 k-points) to 5.0 min (108 atoms, 8 k-points, bands at 14 k-points) on 16 vCPUs (Intel Xeon), summing to 15 min.", "r²SCAN single point with band energies, 2 runs (18 atoms, bands at 1 k-point): 12 s (3×3×3 k-mesh) and 15 s (45 k-points) on 4 vCPUs (Intel Xeon).", "HSE06 single point with band energies (18 atoms, 3×3×3 k-mesh, bands at 2 k-points): 32 s on 16 vCPUs (AMD EPYC).", "HSE06 single point, 4 runs (cell with vacuum): from 42 s (54 atoms, 4 k-points) to 98 s (72 atoms, 2 k-points) on 16 vCPUs, summing to 4.6 min.", "Together these used 25 vCPU-hours.", "These runs were for 8 cuts of its faces together."]}}